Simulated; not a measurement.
{"material": "amorphous Al₀.₈Ga₀.₂O₁.₅ on Si", "family": "amorphous insulators on silicon, germanium and other cubic channels", "design": {"channel": "Si", "host": "Al", "guest": "Ga", "share": 0.2, "nitrogen": 0}, "what": "one cell of amorphous Al₀.₈Ga₀.₂O₁.₅", "formula": "Al40Ga10O75", "method": "Quenched from the melt with the learned potential PET-MAD, which also gave the vibrations, and relaxed with its cell in r²SCAN (our DFT code). The gap with vibrations is from one snapshot, so its difference from the gap at rest is noisy. A gap is at Γ. It passes over one filled level for every 20 anions, and up to as many empty ones that are spread over fewer than ten atoms. Our DFT code is version 0.2.0, and VASP is version 6.6.1, in our patched build r10. PET-MAD gives forces in two ways, as the gradient of its energy and by a quicker direct prediction, which needn't agree with it. This cell was quenched with the gradient, and the glasses in the method's own check against measurements with the direct forces. The optical permittivity is from r²SCAN in VASP.", "check_against_measurements": {"summary": "This method failed its check, against internal photoemission from one group on 12 channels and photoemission from seven groups on silicon. Between channels, a change in the insulator's conduction edge over the channel's valence edge was 0.68 eV off (root mean square), where 0.5 was allowed and predicting no change gives 0.70. A change of insulator was 0.69 eV off for electrons, against 0.64, and 0.87 for holes, against 0.92. Without silica, both were about twice as far off as predicting no change. Against internal photoemission, the conduction edges of insulators other than silica lay 0.5 eV too low on silicon, on average, and 0.5 eV too high on germanium. Barriers for holes were 0.7 eV too high on average, and Al₂O₃'s and HfO₂'s on silicon 0.9 to 2.3 eV too high. Nine of the alloy channels weren't compared, SiGe among them. The channel's gap, which the barrier for electrons subtracts, is unchecked, as are the density, the permittivity and the bonds.", "properties": {}}, "caveats": ["By our own rule, a cell is partly crystallised if its cations' strongest Bragg peak is over half a perfect crystal's. Glassy ones have 0.15 to 0.4 of it, and some lie between.", "The hybrid's gaps of these glasses can miss those of real films by about 2 eV either way. Silica's is 9.9 eV against a measured 8.9 (Afanas'ev and Stesmans, 2000)."], "quench_ps": 13.8, "partly_crystallised": false, "density_g_cm3": 3.188, "optical_permittivity_zz": 2.676, "gap_ev": {"r2scan": 3.69, "hse06": 4.805, "dielectric_dependent_pbe0": 6.784, "dielectric_dependent_pbe0_with_vibrations": 6.461}, "cations": {"Al": {"anions_around": 4.475, "median_bond_angstrom": 1.807}, "Ga": {"anions_around": 4.3, "median_bond_angstrom": 1.885}}, "largest_force_left_ev_angstrom": 0.026, "structure_from_learned_potential": {"lattice_angstrom": [[11.588, 0.0, 0.0], [0.0, 11.588, 0.0], [0.0, 0.0, 11.588]], "sites_fractional": [["Al", 0.3893, 0.9307, 0.6291], ["O", 0.5731, 0.1036, 0.1242], ["O", 0.1159, 0.7942, 0.4958], ["O", 0.3819, 0.2369, 0.2135], ["Al", 0.1512, 0.7874, 0.6481], ["Al", 0.8717, 0.2191, 0.9404], ["O", 0.3209, 0.488, 0.5216], ["Ga", 0.1446, 0.0088, 0.7395], ["Al", 0.6077, 0.2105, 0.0264], ["Al", 0.9783, 0.2052, 0.7401], ["Al", 0.8186, 0.0643, 0.1236], ["O", 0.4794, 0.407, 0.7033], ["O", 0.2808, 0.9276, 0.3518], ["O", 0.23, 0.4064, 0.3266], ["O", 0.214, 0.4433, 0.7484], ["Al", 0.9529, 0.5871, 0.1055], ["Al", 0.6447, 0.9463, 0.5517], ["O", 0.7535, 0.1666, 0.0242], ["Al", 0.0224, 0.7046, 0.3874], ["Al", 0.9673, 0.8641, 0.0065], ["O", 0.9209, 0.8434, 0.3786], ["Al", 0.9313, 0.4459, 0.8595], ["O", 0.3119, 0.2362, 0.8284], ["O", 0.7151, 0.7689, 0.0846], ["O", 0.9397, 0.6299, 0.27], ["O", 0.5351, 0.8701, 0.6345], ["O", 0.8207, 0.3256, 0.2008], ["Ga", 0.4707, 0.5946, 0.8616], ["O", 0.0972, 0.6952, 0.766], ["O", 0.0114, 0.4563, 0.1577], ["Ga", 0.2984, 0.5347, 0.2597], ["O", 0.0563, 0.0137, 0.3983], ["O", 0.2404, 0.1627, 0.3782], ["Al", 0.9869, 0.3086, 0.1844], ["O", 0.2257, 0.0204, 0.8723], ["O", 0.8841, 0.4502, 0.483], ["O", 0.6001, 0.205, 0.3143], ["O", 0.2639, 0.6733, 0.6364], ["O", 0.6164, 0.413, 0.3594], ["Al", 0.2278, 0.9642, 0.0185], ["Al", 0.3736, 0.0956, 0.8725], ["O", 0.8231, 0.2225, 0.4274], ["O", 0.8428, 0.9462, 0.0333], ["Ga", 0.7289, 0.2977, 0.3313], ["Al", 0.3225, 0.6786, 0.0164], ["Al", 0.4289, 0.9414, 0.4023], ["Ga", 0.8022, 0.7546, 0.4435], ["Al", 0.0669, 0.102, 0.113], ["Al", 0.7528, 0.8423, 0.9642], ["Al", 0.5128, 0.4957, 0.0921], ["O", 0.4678, 0.6409, 0.0245], ["O", 0.0372, 0.9123, 0.6623], ["O", 0.3098, 0.6364, 0.8704], ["O", 0.528, 0.6327, 0.4978], ["O", 0.5107, 0.1998, 0.9092], ["O", 0.9777, 0.5629, 0.9469], ["Al", 0.9628, 0.6658, 0.8324], ["O", 0.424, 0.4478, 0.2119], ["O", 0.7183, 0.6787, 0.335], ["Al", 0.7159, 0.6596, 0.1782], ["Al", 0.8995, 0.0017, 0.3396], ["O", 0.3665, 0.0358, 0.0161], ["O", 0.0967, 0.35, 0.5508], ["O", 0.909, 0.5484, 0.7417], ["O", 0.9669, 0.208, 0.0565], ["Al", 0.5397, 0.8693, 0.7877], ["Al", 0.7637, 0.4052, 0.0828], ["O", 0.2396, 0.6122, 0.1298], ["Al", 0.3428, 0.1784, 0.4894], ["Al", 0.4055, 0.3759, 0.5779], ["O", 0.1314, 0.7684, 0.2887], ["O", 0.6789, 0.0792, 0.6057], ["O", 0.8973, 0.1233, 0.8311], ["O", 0.6529, 0.8892, 0.872], ["Ga", 0.3696, 0.645, 0.5167], ["O", 0.2476, 0.9051, 0.6704], ["Ga", 0.6031, 0.5701, 0.3659], ["O", 0.9204, 0.6739, 0.5135], ["Al", 0.2417, 0.7915, 0.3954], ["Al", 0.4914, 0.3197, 0.3036], ["O", 0.1991, 0.0326, 0.1664], ["Ga", 0.4154, 0.094, 0.1503], ["Ga", 0.4449, 0.3287, 0.8355], ["O", 0.3069, 0.2616, 0.6086], ["O", 0.891, 0.7861, 0.8936], ["Al", 0.204, 0.2943, 0.7196], ["O", 0.7155, 0.585, 0.6111], ["Al", 0.8583, 0.5556, 0.5918], ["Al", 0.179, 0.4472, 0.471], ["O", 0.536, 0.7002, 0.7616], ["Al", 0.2407, 0.2682, 0.2659], ["O", 0.9535, 0.0573, 0.2066], ["Al", 0.1828, 0.0325, 0.3199], ["O", 0.5891, 0.581, 0.2005], ["O", 0.3191, 0.6581, 0.3602], ["O", 0.0097, 0.3273, 0.8209], ["O", 0.714, 0.8087, 0.5597], ["Al", 0.9554, 0.312, 0.4904], ["O", 0.7993, 0.5516, 0.1051], ["O", 0.8696, 0.0067, 0.4965], ["Al", 0.6164, 0.6941, 0.6163], ["O", 0.6152, 0.364, 0.0815], ["O", 0.0172, 0.737, 0.0808], ["O", 0.0013, 0.3283, 0.3404], ["O", 0.2512, 0.8125, 0.0492], ["Al", 0.2177, 0.5895, 0.7571], ["O", 0.5879, 0.9544, 0.4124], ["O", 0.4597, 0.9995, 0.2655], ["O", 0.4342, 0.2954, 0.4455], ["Al", 0.8038, 0.1332, 0.5513], ["O", 0.8243, 0.3707, 0.9442], ["O", 0.374, 0.8188, 0.497], ["Al", 0.6066, 0.0528, 0.2809], ["O", 0.4335, 0.9817, 0.7804], ["O", 0.3978, 0.0422, 0.5225], ["O", 0.7571, 0.0263, 0.261], ["O", 0.9039, 0.2296, 0.6144], ["Al", 0.0038, 0.9223, 0.5108], ["O", 0.1189, 0.1601, 0.7033], ["Ga", 0.9746, 0.4874, 0.3348], ["Al", 0.1526, 0.7409, 0.1468], ["O", 0.0704, 0.9711, 0.0154], ["O", 0.0968, 0.5636, 0.4156], ["O", 0.127, 0.2357, 0.1763], ["O", 0.4762, 0.4526, 0.9341]]}, "structure_after_r2scan": {"lattice_angstrom": [[12.008, 0.104, 0.081], [0.104, 11.429, -0.132], [0.081, -0.132, 11.301]], "sites_fractional": [["Al", 0.3861, 0.9252, 0.6357], ["O", 0.5797, 0.0951, 0.1201], ["O", 0.1154, 0.797, 0.4949], ["O", 0.3848, 0.2384, 0.2154], ["Al", 0.1511, 0.7894, 0.6494], ["Al", 0.871, 0.2077, 0.942], ["O", 0.3147, 0.4917, 0.5174], ["Ga", 0.145, 0.0095, 0.7464], ["Al", 0.6115, 0.2068, 0.0232], ["Al", 0.9877, 0.2063, 0.7301], ["Al", 0.8089, 0.0553, 0.13], ["O", 0.4616, 0.4261, 0.72], ["O", 0.2812, 0.9288, 0.3528], ["O", 0.2294, 0.4062, 0.3198], ["O", 0.2205, 0.4481, 0.7523], ["Al", 0.9536, 0.5872, 0.1023], ["Al", 0.6388, 0.9522, 0.56], ["O", 0.7556, 0.1614, 0.0255], ["Al", 0.0222, 0.7084, 0.3846], ["Al", 0.9655, 0.8605, 0.0007], ["O", 0.9231, 0.8485, 0.3792], ["Al", 0.944, 0.4382, 0.8516], ["O", 0.3068, 0.2341, 0.8398], ["O", 0.7126, 0.7701, 0.0792], ["O", 0.94, 0.6342, 0.2673], ["O", 0.5335, 0.8698, 0.6382], ["O", 0.822, 0.3296, 0.1979], ["Ga", 0.4659, 0.5757, 0.847], ["O", 0.0982, 0.6943, 0.7668], ["O", 0.0129, 0.456, 0.1541], ["Ga", 0.3021, 0.5317, 0.2562], ["O", 0.0555, 0.0184, 0.4016], ["O", 0.2424, 0.1642, 0.3797], ["Al", 0.9918, 0.3071, 0.1782], ["O", 0.2234, 0.0264, 0.8803], ["O", 0.8819, 0.4537, 0.4737], ["O", 0.6009, 0.2059, 0.3134], ["O", 0.2623, 0.6769, 0.6341], ["O", 0.6171, 0.4124, 0.3657], ["Al", 0.2225, 0.9621, 0.0238], ["Al", 0.3662, 0.0908, 0.8811], ["O", 0.8219, 0.2181, 0.4225], ["O", 0.8424, 0.9421, 0.0303], ["Ga", 0.7288, 0.2979, 0.3285], ["Al", 0.331, 0.6783, 0.0157], ["Al", 0.425, 0.9429, 0.4059], ["Ga", 0.8055, 0.7607, 0.4432], ["Al", 0.059, 0.096, 0.1124], ["Al", 0.7549, 0.839, 0.9558], ["Al", 0.5165, 0.4976, 0.0933], ["O", 0.4706, 0.6412, 0.0246], ["O", 0.0406, 0.9128, 0.6697], ["O", 0.3174, 0.6381, 0.8658], ["O", 0.5261, 0.6332, 0.4981], ["O", 0.5056, 0.1938, 0.9137], ["O", 0.9828, 0.5575, 0.9415], ["Al", 0.966, 0.6599, 0.8262], ["O", 0.4345, 0.4512, 0.2212], ["O", 0.7215, 0.6806, 0.335], ["Al", 0.7187, 0.6608, 0.1741], ["Al", 0.8992, 0.0097, 0.3468], ["O", 0.3586, 0.0326, 0.0265], ["O", 0.091, 0.3564, 0.5449], ["O", 0.9111, 0.5425, 0.7349], ["O", 0.9733, 0.2089, 0.0485], ["Al", 0.537, 0.8605, 0.7957], ["Al", 0.7686, 0.4052, 0.0754], ["O", 0.2445, 0.6073, 0.1239], ["Al", 0.338, 0.1816, 0.4966], ["Al", 0.3908, 0.3844, 0.5893], ["O", 0.131, 0.7679, 0.2842], ["O", 0.6808, 0.0872, 0.6086], ["O", 0.9068, 0.1258, 0.8207], ["O", 0.6571, 0.8867, 0.8623], ["Ga", 0.371, 0.6487, 0.514], ["O", 0.2465, 0.9049, 0.6743], ["Ga", 0.6093, 0.5718, 0.3664], ["O", 0.9201, 0.6808, 0.516], ["Al", 0.2377, 0.792, 0.3914], ["Al", 0.4927, 0.3214, 0.3135], ["O", 0.1804, 0.0203, 0.1704], ["Ga", 0.428, 0.0949, 0.1492], ["Ga", 0.4331, 0.3239, 0.8475], ["O", 0.2987, 0.2693, 0.6181], ["O", 0.8902, 0.7803, 0.8872], ["Al", 0.1935, 0.2988, 0.7349], ["O", 0.7168, 0.5909, 0.6047], ["Al", 0.856, 0.5599, 0.5872], ["Al", 0.1758, 0.4507, 0.4679], ["O", 0.5351, 0.6946, 0.7621], ["Al", 0.2421, 0.2641, 0.26], ["O", 0.9414, 0.0638, 0.2065], ["Al", 0.1807, 0.0328, 0.3255], ["O", 0.6001, 0.5777, 0.1974], ["O", 0.3173, 0.6602, 0.357], ["O", 0.0389, 0.3304, 0.8045], ["O", 0.7118, 0.8151, 0.5592], ["Al", 0.9559, 0.3159, 0.4862], ["O", 0.8055, 0.5532, 0.0976], ["O", 0.8765, 0.0129, 0.5086], ["Al", 0.6151, 0.6991, 0.614], ["O", 0.6255, 0.3637, 0.0697], ["O", 0.0196, 0.7346, 0.0746], ["O", 0.0005, 0.3242, 0.3351], ["O", 0.2491, 0.809, 0.045], ["Al", 0.2207, 0.5949, 0.758], ["O", 0.5797, 0.958, 0.4204], ["O", 0.4615, 0.0013, 0.2689], ["O", 0.4325, 0.2961, 0.4569], ["Al", 0.8034, 0.1403, 0.5568], ["O", 0.8381, 0.3633, 0.9347], ["O", 0.3747, 0.8203, 0.5], ["Al", 0.6055, 0.0487, 0.289], ["O", 0.4274, 0.97, 0.7927], ["O", 0.3917, 0.044, 0.5327], ["O", 0.7529, 0.0184, 0.2702], ["O", 0.9025, 0.2412, 0.6144], ["Al", 0.0049, 0.9262, 0.5162], ["O", 0.123, 0.1564, 0.6943], ["Ga", 0.9752, 0.4881, 0.3303], ["Al", 0.1521, 0.7349, 0.1384], ["O", 0.0655, 0.9665, 0.0076], ["O", 0.0931, 0.5657, 0.4118], ["O", 0.1289, 0.2298, 0.1726], ["O", 0.4643, 0.4462, 0.9472]]}, "run_times": ["r²SCAN and HSE06 on the channel's crystal in our DFT code (8 atoms): 26 s on 16 vCPUs (Intel Xeon).", "melt and quench of the insulator on the channel with PET-MAD, 10 runs (239 atoms): 828 to 1,160 s each on 16 vCPUs (AMD EPYC, Intel Xeon).", "r²SCAN relaxation of the stack in our DFT code, 10 runs (239 atoms): 98 to 275 s each on 16 vCPUs (AMD EPYC, Intel Xeon).", "melt, quench and vibrations of the glass with PET-MAD, on its energy's gradient, 6 runs (125 atoms): 4,374 to 4,922 s each on 4 vCPUs (AMD EPYC).", "r²SCAN relaxation of the glass in our DFT code, 6 runs (125 atoms): 120 to 239 s each on 16 vCPUs (AMD EPYC, Intel Xeon).", "levels of the glass in our DFT code, once with HSE06 and twice with dielectric-dependent PBE0, 6 runs (125 atoms): 197 to 391 s each on 16 vCPUs (AMD EPYC, Intel Xeon)."]}